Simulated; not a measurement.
{"formula": "Mn3GaC2", "space_group": "P6_3/mmc", "property": "altermagnetism and spin splitting", "method": {"name": "r²SCAN", "program": "dft", "known_error": "Its classing of a given order agreed with a second analysis for all 137 antiferromagnets in our tests, and r²SCAN overstated the largest splitting by 40% in the one metal that we set against photoemission (Yang et al., arXiv:2405.12575)."}, "notes": ["The remaining notes are on the crystal's structure and ground state.", "r²SCAN can give a metal moments that are too large, or that the real one lacks, and can choose the wrong order."], "structure": {"cell": {"a": 2.925, "c": 16.991}, "sites": [["Mn", "2a", 0, 0, 0], ["Mn", "4f", "1/3", "2/3", 0.1279], ["Ga", "2b", 0, 0, 0.25], ["C", "4f", "1/3", "2/3", 0.5726]], "relaxed_in": "r²SCAN", "starting_structure": "a calculated one from the Open Quantum Materials Database"}, "values": {"is_altermagnet": true, "largest_spin_moment_within_a_sphere_μB": 2.47, "wave_type": "g", "mean_splitting_in_the_top_1_eV_of_filled_states_eV": 0.023, "mean_splitting_in_the_bottom_1_eV_of_empty_states_eV": 0.021, "largest_splitting_in_those_filled_states_eV": 0.335, "largest_spin_polarisation_of_a_current_percent": 0, "is_clearly_below_other_sorts_of_order": true, "best_other_order_less_best_altermagnet_meV_per_magnetic_atom": 8.2}, "ground_state": {"method": "r²SCAN", "program": "dft", "energy_above_hull_meV_per_atom": 47, "magnetic_order": "antiferromagnetic"}, "notes_on_the_results": {"notes": ["In the calculated order, spins are opposed in all of the Mn1–Mn2 pairs at 2.75 Å and in none of the Mn1–Mn1 pairs at 2.92 Å. An element's sites are numbered as they come in the structure. The real crystal's pattern can be another.", "It is an altermagnet, of g-wave type. No translation or inversion takes one spin's atoms to the other's, but a sixfold screw rotation does. So the two spins' bands are split, with a sign that changes across four surfaces through Γ. Of the orders that were searched, the best that isn't an altermagnet lies 8.2 meV per Mn higher. An order that alternates from cell to cell is no altermagnet. For each of the 3 distinct ways to double the cell, the one that is most like this order was also run, with no atom moved from this order's own relaxed structure. The lowest of those, which alternates across the (001) planes, lies 16 meV per Mn higher. The energy that is given for the best other order counts the lowest of the doubled cells too.", "The splittings leave out spin–orbit coupling, and are between each band and the same band of the other spin at its k-point. A mean splitting is over a mesh of 1,009 k-points that is skewed to keep off the planes where symmetry allows no splitting. The largest splitting found in the top 1 eV of the filled states is 0.34 eV, between −0.83 and −0.50 eV from the Fermi level, at a point near k = (0.23, 0, 0.25). Bands are paired in order of energy, which understates a splitting where they cross. By its symmetry, a current is unpolarised in every direction. Here k is in the reciprocal axes of the conventional cell.", "The remaining notes are on the crystal's structure and ground state.", "Against the structure on which the magnetic orders were first compared, the lowest one's relaxation shifts atoms by up to 0.04 Å."]}, "run_times": {"this_property": ["r²SCAN single point with band energies (12 atoms, 867 k-points, bands at 504 k-points, spin-polarised): 39 s on 16 vCPUs (Intel Xeon).", "r²SCAN single point, 4 runs (spin-polarised): from 11 s to 75 s (both of those: 24 atoms, 392 k-points) on 16 vCPUs, summing to 2.1 min.", "Together these used 43 vCPU-minutes."]}}